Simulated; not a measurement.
{"material": "amorphous SiO₂/largely crystalline HfO₂ with an oxide layer of 75% P and 25% Nb", "family": "dipole layers between amorphous silica and largely crystalline hafnia", "design": {"dopant": "Nb", "codopant": "P", "share": 75}, "added_cations_1e14_per_cm2": {"Nb": 1.81, "P": 5.44}, "method": "Learned potentials made this structure. NEP89 quenched the two films, and PET-MAD relaxed them, and then, with every mass set to 25 u, melted the middle of the stack at 5000 K, held it at 3200 K for 4.5 ps, cooled it to 1400 K in 9 ps and then to 100 K, and relaxed it. r²SCAN at 500 eV (PAW, Γ point, dipole correction) then relaxed it for up to 12 steps, towards 0.12 eV/Å. Atoms tagged 0 stayed where the potentials put them, and those tagged 2 moved as one body. The undoped stacks' and crystalline oxides' values were calculated beforehand in the DFT code, with the same PAW files. A threshold shift is the vacuum step of a blank, which is the same stack with a layer of HfO₂, less this stack's. Each film's order is measured by the strongest Bragg peak of its outermost 12 cations, which is 1 in a perfect crystal. With only that many atoms, even a glass has a sizeable peak by chance. They are mostly atoms that are held during the melt, so either film can be less ordered nearer the layer. A cell counts only if a chain of bonds to oxygen joins the silica to the hafnia. By our own rule, a bond is within 1.25 times the sum of two covalent radii, or 3.1 Å for Ag, Cd, Hg, Tl, Pb, Bi and Po. This test wasn't applied to the blank's cells, or to those of the check against measurements. In trials with P alone, no chain of bonds joined the silica to the hafnia in 3 of 16 cells. The shift of such a cell is that of two separate faces with the oxide between them, and not of a bonded gate stack.", "check_against_measurements": "This method missed its check: for six elements, differences between mean shifts were 0.32 V off, where 0.25 was allowed and predicting no change gives 0.44. That supports a large change's direction, and not its size. The other quantities are unchecked. No measured shift was compared for Nb. No measured shift was compared for P.", "limits": "There is no silicon channel, gate metal or fixed charge, and the layer was put at the interface by hand. The potentials have no explicit long-range electrostatics. PET-MAD's energies favour large dipoles more than r²SCAN's do, so it probably exaggerates differences between layers. The slab's free faces can set its gap. The melt's height is fixed by an assumed volume for each oxide, which the added thickness mostly repeats.", "zero_of_the_shifts": "The blank only adds HfO₂ to HfO₂, which should shift nothing, yet its vacuum step lies 0.26 ± 0.05 V from that of the stack with no layer, for an unknown cause. So the zero of these shifts is unsure by about that much, and those from the blank were mostly more negative than the measured ones.", "threshold_shift_of_all_cells_V": {"mean": -0.595, "standard_error": 0.086, "cells": 114, "mean_from_the_stack_with_no_layer": -0.318}, "r2SCAN": {"vacuum_step_hafnia_less_silica_eV": -2.017, "slab_gap_eV": 3.793, "highest_filled_state_shares": {"O": 0.96, "Si": 0.04, "Hf": 0.0, "P": 0.0, "Nb": 0.0}, "lowest_empty_state_shares": {"O": 0.33, "Si": 0.0, "Hf": 0.11, "P": 0.0, "Nb": 0.56}, "threshold_shift_V": 1.01, "largest_force_left_eV_per_angstrom": 0.106, "dopants": {"Nb": {"effective_coordination_number": 5.14, "oxygen_bond_angstrom": 1.938, "share_of_its_oxygens_on_Si": 0.27, "share_of_its_oxygens_on_Hf": 0.64}, "P": {"effective_coordination_number": 3.9, "oxygen_bond_angstrom": 1.535, "share_of_its_oxygens_on_Si": 0.23, "share_of_its_oxygens_on_Hf": 0.59}}, "strongest_Bragg_peak_of_the_outermost": {"Hf": 1.0, "Si": 0.54}, "fewest_bonds_to_cut_to_part_the_films": 6, "Si_O_Si_bridges": 44, "oxygens_on_one_Si": 9, "O_O_bonds": 0}, "structure_from_the_learned_potentials": {"cell_angstrom": [10.5, 10.5, 30.0], "elements": "O Si O Si O O O O O O Si O Si O O O O Si O Si O O O Si O O Si O O O O Si Si Si O O Si O Si O O O O O O O Si Si Si O Si O Si Si O Si O O O O Si O Si Si O O O O O O Si O O Hf O O Hf Hf Hf Hf O Hf O O Hf O Hf Hf Hf Hf O Hf O O O Hf O O Hf Hf O O O O O O O O O O O Hf Hf O O O O O Hf O Hf Hf O Hf Hf O O O Hf O O O O O O O Hf O O O O O O O O O P Nb O O O O O O O O P P O P O O O O Nb O P O O P O O", "tags": "0111001110100100101001000110011000001110001100011101000001111011111110112112122221121222211112211221122221221212112122212112111222211211111212111111111111111111111111111111", "positions_angstrom": [[3.092, 1.121, 7.615], [10.427, 7.867, 11.73], [5.208, 6.01, 9.978], [7.598, 8.693, 11.09], [2.183, 6.984, 5.824], [3.866, 6.94, 7.865], [1.889, 2.438, 9.362], [9.206, 8.733, 11.084], [1.928, 0.989, 12.107], [9.058, 6.115, 8.533], [2.191, 10.081, 11.356], [5.565, 9.463, 7.457], [1.804, 0.98, 8.581], [0.446, 4.532, 9.293], [3.583, 2.873, 5.801], [0.832, 9.074, 6.463], [7.002, 1.822, 10.071], [8.568, 6.41, 7.023], [1.956, 10.329, 9.736], [7.041, 9.083, 8.019], [3.903, 4.361, 8.098], [10.156, 6.912, 13.052], [1.005, 6.893, 8.136], [4.42, 4.039, 6.584], [9.868, 6.897, 6.134], [7.128, 7.137, 11.398], [6.812, 1.226, 11.577], [9.535, 0.22, 5.454], [8.294, 2.97, 8.084], [10.395, 2.213, 13.001], [4.704, 8.818, 14.138], [8.001, 0.454, 5.987], [0.483, 0.132, 6.189], [3.167, 1.306, 6.01], [6.786, 10.088, 5.249], [8.024, 4.979, 6.4], [1.747, 3.91, 10.036], [7.879, 5.955, 14.176], [9.182, 2.884, 12.217], [7.524, 7.674, 7.265], [7.779, 2.079, 5.809], [0.487, 0.898, 7.636], [7.084, 8.87, 9.566], [9.15, 4.45, 12.631], [7.997, 10.326, 7.516], [5.934, 3.531, 6.791], [3.774, 6.914, 6.22], [7.969, 3.092, 9.684], [1.462, 2.4, 12.692], [1.189, 8.887, 11.864], [7.532, 3.424, 6.732], [8.468, 8.944, 13.448], [3.947, 5.738, 8.971], [5.308, 9.598, 5.86], [4.627, 8.132, 5.509], [0.841, 7.464, 6.612], [4.285, 0.281, 5.442], [7.279, 4.508, 10.217], [5.371, 1.506, 12.187], [2.158, 2.777, 14.106], [3.214, 2.268, 15.2], [4.343, 5.45, 5.756], [0.055, 6.086, 9.167], [6.459, 5.71, 10.968], [9.305, 2.874, 10.584], [1.918, 10.412, 19.02], [1.654, 3.618, 11.639], [2.766, 5.225, 9.988], [6.828, 10.046, 11.695], [1.712, 0.873, 5.378], [9.438, 5.622, 13.697], [7.889, 1.978, 12.53], [3.556, 3.222, 22.744], [9.118, 6.582, 20.658], [4.742, 8.7, 20.545], [8.757, 8.468, 24.698], [5.24, 8.136, 15.961], [10.053, 3.217, 24.327], [2.142, 8.469, 23.226], [4.805, 3.217, 24.328], [6.277, 10.217, 22.936], [5.927, 0.75, 17.955], [9.95, 8.681, 20.657], [8.806, 6.716, 22.741], [8.622, 10.261, 20.469], [8.756, 1.47, 24.698], [10.053, 6.716, 24.326], [10.055, 10.216, 24.327], [7.39, 1.467, 23.223], [0.811, 8.653, 19.197], [2.203, 8.534, 21.03], [3.36, 3.247, 20.576], [2.601, 5.088, 20.996], [8.805, 10.216, 22.741], [3.508, 8.47, 24.702], [6.544, 4.818, 19.188], [4.107, 3.621, 15.575], [3.507, 4.974, 24.703], [2.141, 4.97, 23.227], [3.518, 6.912, 20.638], [8.679, 3.307, 15.841], [0.698, 4.968, 24.749], [3.507, 1.47, 24.701], [8.757, 4.969, 24.699], [1.028, 6.719, 22.938], [5.474, 6.337, 14.695], [8.807, 3.218, 22.74], [5.95, 8.466, 24.747], [6.908, 9.883, 19.27], [6.279, 3.217, 22.938], [1.087, 8.019, 17.207], [4.805, 10.216, 24.328], [1.377, 1.62, 17.999], [6.356, 4.017, 14.735], [5.949, 1.467, 24.749], [7.63, 4.932, 21.097], [1.028, 3.218, 22.939], [1.028, 10.219, 22.938], [7.392, 4.967, 23.223], [7.572, 1.392, 21.169], [2.14, 1.469, 23.227], [0.632, 4.843, 18.644], [7.584, 8.302, 21.131], [7.39, 8.468, 23.223], [3.396, 10.301, 20.524], [1.893, 3.218, 19.136], [0.364, 6.693, 19.487], [3.556, 10.219, 22.743], [4.804, 6.717, 24.327], [6.277, 6.717, 22.936], [3.557, 6.72, 22.742], [10.062, 4.573, 20.357], [5.319, 6.308, 20.146], [0.699, 8.468, 24.751], [7.195, 8.352, 15.563], [2.508, 1.487, 21.179], [8.797, 2.966, 20.58], [7.729, 3.284, 18.989], [9.866, 1.33, 19.95], [0.699, 1.467, 24.751], [5.838, 4.749, 17.138], [5.949, 4.966, 24.749], [4.536, 0.973, 19.417], [5.024, 3.694, 19.775], [9.545, 5.225, 17.402], [8.971, 9.985, 15.647], [2.352, 7.169, 17.335], [6.32, 8.033, 19.561], [0.227, 6.751, 10.602], [0.51, 3.459, 16.957], [5.892, 2.299, 16.593], [3.344, 7.427, 16.248], [10.42, 0.87, 16.917], [10.274, 5.084, 15.011], [7.769, 6.637, 19.183], [2.701, 1.692, 16.606], [9.161, 0.042, 17.096], [6.434, 5.437, 14.017], [9.494, 9.534, 18.252], [7.792, 9.437, 14.659], [7.95, 0.834, 17.481], [6.721, 0.023, 14.374], [2.108, 5.672, 17.499], [5.122, 9.954, 16.852], [4.878, 10.421, 13.286], [3.994, 1.037, 14.478], [9.765, 4.182, 16.258], [5.77, 7.616, 17.879], [6.108, 5.121, 12.519], [5.578, 3.683, 16.101], [3.714, 9.771, 11.847], [2.867, 7.624, 18.767]]}, "structure_after_r2SCAN": {"cell_angstrom": [10.5, 10.5, 30.0], "elements": "O Si O Si O O O O O O Si O Si O O O O Si O Si O O O Si O O Si O O O O Si Si Si O O Si O Si O O O O O O O Si Si Si O Si O Si Si O Si O O O O Si O Si Si O O O O O O Si O O Hf O O Hf Hf Hf Hf O Hf O O Hf O Hf Hf Hf Hf O Hf O O O Hf O O Hf Hf O O O O O O O O O O O Hf Hf O O O O O Hf O Hf Hf O Hf Hf O O O Hf O O O O O O O Hf O O O O O O O O O P Nb O O O O O O O O P P O P O O O O Nb O P O O P O O", "tags": "0111001110100100101001000110011000001110001100011101000001111011111110112112122221121222211112211221122221221212112122212112111222211211111212111111111111111111111111111111", "positions_angstrom": [[3.092, 1.121, 7.615], [10.317, 7.888, 11.698], [5.188, 6.089, 9.925], [7.52, 8.759, 11.205], [2.183, 6.984, 5.824], [3.866, 6.94, 7.865], [1.904, 2.422, 9.377], [9.155, 8.886, 11.184], [1.666, 0.937, 12.068], [9.058, 6.115, 8.533], [2.018, 10.068, 11.281], [5.565, 9.463, 7.457], [1.804, 0.98, 8.581], [0.448, 4.535, 9.267], [3.583, 2.873, 5.801], [0.832, 9.074, 6.463], [6.79, 1.926, 9.933], [8.568, 6.41, 7.023], [1.815, 10.286, 9.678], [7.041, 9.083, 8.019], [3.903, 4.361, 8.098], [9.918, 6.987, 13.04], [1.005, 6.893, 8.136], [4.42, 4.039, 6.584], [9.868, 6.897, 6.134], [7.183, 7.108, 11.266], [6.558, 1.339, 11.422], [9.535, 0.22, 5.454], [8.294, 2.97, 8.084], [10.107, 2.193, 12.914], [4.404, 8.86, 13.846], [8.001, 0.454, 5.987], [0.483, 0.132, 6.189], [3.167, 1.306, 6.01], [6.786, 10.088, 5.249], [8.024, 4.979, 6.4], [1.728, 3.899, 10.023], [7.62, 5.924, 14.113], [8.934, 2.933, 12.145], [7.524, 7.674, 7.265], [7.779, 2.079, 5.809], [0.487, 0.898, 7.636], [7.138, 8.901, 9.582], [8.961, 4.52, 12.485], [7.997, 10.326, 7.516], [5.934, 3.531, 6.791], [3.774, 6.914, 6.22], [7.867, 3.113, 9.622], [1.174, 2.361, 12.604], [1.135, 8.828, 11.86], [7.532, 3.424, 6.732], [7.649, 8.637, 13.1], [3.947, 5.738, 8.971], [5.308, 9.598, 5.86], [4.627, 8.132, 5.509], [0.841, 7.464, 6.612], [4.285, 0.281, 5.442], [7.23, 4.55, 10.092], [5.099, 1.617, 12.016], [1.765, 2.744, 14.054], [2.883, 2.244, 15.06], [4.343, 5.45, 5.756], [0.042, 6.085, 9.154], [6.452, 5.75, 10.85], [9.168, 2.842, 10.539], [1.376, 10.277, 18.672], [1.485, 3.592, 11.608], [2.779, 5.19, 10.01], [6.627, 10.194, 11.542], [1.712, 0.873, 5.378], [9.186, 5.661, 13.59], [7.57, 2.135, 12.421], [2.974, 3.101, 22.404], [8.581, 6.486, 20.32], [4.189, 8.582, 20.229], [8.175, 8.347, 24.358], [4.705, 8.094, 15.644], [9.471, 3.096, 23.987], [1.56, 8.349, 22.886], [4.223, 3.097, 23.988], [5.695, 10.097, 22.596], [5.466, 0.662, 17.64], [9.394, 8.569, 20.253], [8.224, 6.596, 22.401], [8.066, 10.146, 20.165], [8.174, 1.349, 24.358], [9.471, 6.596, 23.986], [9.473, 10.096, 23.987], [6.808, 1.347, 22.883], [0.271, 8.516, 18.792], [1.644, 8.408, 20.686], [2.811, 3.11, 20.26], [2.027, 4.965, 20.632], [8.223, 10.095, 22.401], [2.926, 8.35, 24.362], [5.999, 4.699, 18.92], [3.731, 3.633, 15.386], [2.925, 4.853, 24.362], [1.559, 4.85, 22.887], [2.948, 6.798, 20.297], [8.326, 3.21, 15.425], [0.116, 4.847, 24.409], [2.925, 1.35, 24.361], [8.175, 4.848, 24.359], [0.446, 6.599, 22.598], [5.171, 6.334, 14.449], [8.225, 3.097, 22.4], [5.368, 8.346, 24.406], [6.423, 9.782, 18.922], [5.697, 3.096, 22.598], [0.568, 7.8, 16.825], [4.223, 10.096, 23.988], [0.874, 1.498, 17.65], [6.002, 4.003, 14.527], [5.367, 1.346, 24.409], [7.057, 4.806, 20.768], [0.446, 3.097, 22.599], [0.446, 10.099, 22.598], [6.81, 4.847, 22.883], [7.006, 1.273, 20.842], [1.558, 1.348, 22.887], [0.153, 4.703, 18.408], [7.035, 8.203, 20.807], [6.808, 8.347, 22.883], [2.849, 10.185, 20.17], [1.33, 3.041, 18.879], [-0.144, 6.565, 19.2], [2.974, 10.098, 22.403], [4.222, 6.596, 23.987], [5.695, 6.596, 22.596], [2.975, 6.6, 22.402], [9.489, 4.453, 20.053], [4.756, 6.21, 19.805], [0.117, 8.347, 24.41], [6.715, 8.369, 15.417], [1.951, 1.347, 20.849], [8.232, 2.831, 20.238], [7.111, 3.091, 18.682], [9.277, 1.198, 19.576], [0.117, 1.346, 24.411], [5.452, 4.756, 16.882], [5.367, 4.846, 24.409], [4.036, 0.85, 19.114], [4.446, 3.603, 19.434], [9.041, 5.017, 17.186], [8.665, 9.744, 15.148], [1.855, 6.995, 16.995], [5.766, 7.924, 19.242], [0.11, 6.756, 10.6], [0.06, 3.301, 16.71], [5.508, 2.286, 16.359], [2.854, 7.257, 15.908], [9.97, 0.722, 16.495], [9.99, 5.053, 14.888], [7.226, 6.537, 18.871], [2.375, 1.633, 16.456], [8.738, -0.156, 16.626], [6.18, 5.431, 13.845], [9.046, 9.34, 17.77], [7.302, 9.318, 14.39], [7.454, 0.556, 16.916], [6.429, 0.059, 14.164], [1.642, 5.505, 17.233], [4.58, 9.91, 16.56], [4.638, 10.53, 13.074], [3.714, 1.089, 14.298], [9.362, 4.064, 15.992], [5.223, 7.565, 17.567], [5.977, 5.125, 12.346], [5.209, 3.67, 15.866], [3.58, 9.848, 11.625], [2.339, 7.528, 18.412]]}, "notes_on_the_results": {"note": "This is one small cell. Its step scatters from cell to cell by 0.6 to 1.2 V, depending on the layer, so only the mean of many is a prediction. A state's shares are as the DFT code divides it among the atoms, and another division would give other shares. In 30 of the 114 cells in the mean, cutting 3 bonds or fewer would part the two films. The other 84 have a mean shift of −0.62 ± 0.10 V."}, "run_times": ["melt and quench of 2 cells with the learned potential PET-MAD, 64 runs (172 atoms): 2,128 to 6,033 s each on 4 vCPUs (AMD EPYC, Intel Xeon).", "r²SCAN relaxation, 127 runs (172 atoms): 105 to 955 s each on 16 vCPUs (AMD EPYC, Intel Xeon).", "HSE06 single point, 3 runs (172 atoms): 422 to 523 s each on 16 vCPUs (AMD EPYC, Intel Xeon)."]}